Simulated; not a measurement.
{"formula": "Sc8P3NSe4", "space_group": "R-3m", "property": "Bader charges", "method": {"name": "r²SCAN, with Bader's analysis of the density", "program": "our DFT code", "known_error": "In our tests on over 100 crystals, our DFT code's and VASP's mean charges of an element differed by 0.01 e in the median, and by about 0.3 e at most, in perchlorates, where our DFT code's match a calculation with all the electrons."}, "notes": ["Sites are numbered by element in the order of the structure's list, and are given only where an element's atoms differ by 0.05 e or more.", "A Bader charge is not an oxidation state: in a salt it's usually smaller, and in an alloy it also counts how the atoms share the space.", "Our own script averages the atoms' charges, and gives any maximum of the density on a bond between two like atoms of a non-metal or metalloid to those atoms.", "Electrons between the atoms, as in an electride, count as an atom's unless the density has a maximum there."], "structure": {"cell": {"a": 7.423, "c": 18.693}, "sites": [["Sc", "6c", 0, 0, 0.242], ["Sc", "18h", 0.1551, 0.8449, 0.5706], ["P", "9d", 0.5, 0, 0.5], ["N", "3b", 0, 0, 0.5], ["Se", "3a", 0, 0, 0], ["Se", "9e", 0.5, 0, 0]], "relaxed_in": "r²SCAN", "starting_structure": "a calculated one from the Alexandria database"}, "values": {"mean_charges_e": {"Sc": 1.67, "P": -1.92, "N": -2.02, "Se": -1.4}, "charges_of_unlike_sites_e": {"Se1": -1.34, "Se2": -1.42}, "mean_basin_volumes_Å3": {"Sc": 10.8, "P": 26.5, "N": 18.0, "Se": 28.4}}, "ground_state": {"method": "r²SCAN", "program": "our DFT code", "energy_above_hull_meV_per_atom": 85, "magnetic_order": "none"}, "run_times": {"this_property": ["Our DFT code, r²SCAN single point with Bader charges (16 atoms, 9×9×9 k-mesh): 22 s on 16 vCPUs (AMD EPYC)."]}}